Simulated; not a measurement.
{"formula": "MgZn7O8", "space_group": "P3m1", "property": "surface energy and band edges", "of": {"face": "(2 1 -3 0)", "terminations": ["Zn2O2, with Zn2O2 at 0.35 Å and Zn2O2 at 1.06 Å beneath it as cut", "MgZnO2, with Zn2O2 at 0.36 Å beneath it as cut"]}, "method": {"name": "r²SCAN on a slab, with HSE06 for the band edges that are marked so", "program": "dft", "known_error": "In our tests on ten faces, ionisation energies were on average 0.4 eV off in HSE06 and 0.8 in r²SCAN, and up to 1.1 and 1.7 too low (MgO), and seven faces' affinities 0.3 and 0.4 eV off on average, and up to 0.9 and 1.2; the surface energy is untested."}, "notes": ["The cut breaks 12.3 Zn–O (1.97 to 1.98 Å) and 1.1 Mg–O (1.96 Å) bonds per nm², for the two new faces together.", "The slab's two sides differ, so its energy and stress are their means, and any pair of numbers is in the order of the terminations.", "The slab is bare and stoichiometric. A learned potential (PET-OMat) chose its cut and starting positions, from which r²SCAN relaxed it, with its middle held. A reconstruction may have been missed.", "The remaining notes are on the crystal's structure and ground state.", "The gap of an oxide of Zn, Cd, In or tetravalent Sn in r²SCAN is often half the real one."], "structure": {"cell": {"a": 6.478, "c": 5.199}, "sites": [["Mg", "1a", 0, 0, 0], ["Zn", "1b", "1/3", "2/3", 0.4987], ["Zn", "3d", 0.5007, 0.4993, 0.998], ["Zn", "3d", 0.8332, 0.1668, 0.5005], ["O", "1a", 0, 0, 0.3792], ["O", "1b", "1/3", "2/3", 0.8799], ["O", "3d", 0.5001, 0.4999, 0.3796], ["O", "3d", 0.8342, 0.1658, 0.8809]], "relaxed_in": "r²SCAN", "starting_structure": "a calculated one from the Materials Project", "slab": {"atoms": 128, "thickness_A": 17.0, "surface_cell": {"a": 5.2, "b": 17.14, "gamma": 90.0}}}, "values": {"mean_surface_energy_J_per_m2": 1.21, "ionisation_energy_eV": [6.29, 5.98], "electron_affinity_eV": [4.75, 4.44], "ionisation_energy_hse06_eV": [7.1, 6.82], "electron_affinity_hse06_eV": [4.28, 4.0], "mean_tensile_surface_stress_averaged_over_directions_N_per_m": -0.8, "outer_atoms_move_out_from_slab_middle_A": [{"Zn": -0.26, "O": 0.0}, {"Mg": -0.12, "O": 0.02, "Zn": -0.24}]}, "ground_state": {"method": "r²SCAN", "program": "dft", "energy_above_hull_meV_per_atom": 12, "magnetic_order": "none"}, "notes_on_the_results": {"notes": ["Another cut of this face gives 1.23 J/m², as the mean of its two sides."]}, "run_times": {"this_property": ["The learned potential PET-OMat, first guess at the structure, which DFT may not use (16 atoms): 9 s on 4 vCPUs (Intel Xeon).", "The learned potential PET-OMat, screening and relaxations of candidate slabs, 3 runs (at most 128 atoms): from 43 s (1 face) to 7.8 min (12 faces) on 16 vCPUs, summing to 9.6 min.", "r²SCAN single point, 18 runs (cell with vacuum): from 20 s (48 atoms, 16 k-points) to 1.8 min (128 atoms, 8 k-points) on 16 vCPUs (AMD EPYC), summing to 14 min.", "r²SCAN single point, 8 runs: from 14 s (16 atoms, 80 k-points) to 2.9 min (80 atoms, 8 k-points, cell with vacuum) on 4 vCPUs, summing to 5.5 min.", "r²SCAN relaxation in a fixed cell, 2 runs (32 atoms, 12 k-points, cell with vacuum, 4 steps): 28 to 46 s each on 4 vCPUs.", "r²SCAN relaxation in a fixed cell, 10 runs (cell with vacuum): from 27 s (48 atoms, 12 k-points, 5 steps) to 75 s (128 atoms, 4 k-points, 5 steps) on 16 vCPUs, summing to 8.2 min.", "r²SCAN single point with band energies, 6 runs (bands at 22 k-points, cell with vacuum): from 51 s (48 atoms, 16 k-points) to 4.8 min (128 atoms, 8 k-points) on 16 vCPUs (AMD EPYC), summing to 15 min.", "r²SCAN single point with band energies, 2 runs (16 atoms, bands at 1 k-point): 12 s (60 k-points) and 12 s (48 k-points) on 4 vCPUs (AMD EPYC).", "HSE06 single point (16 atoms, 60 k-points): 14 s on 16 vCPUs (AMD EPYC).", "HSE06 single point, 6 runs (cell with vacuum): from 2.9 min (32 atoms, 6 k-points) to 33 min (80 atoms, 3 k-points) on 16 vCPUs (AMD EPYC), summing to 1.9 h.", "Together these used 43 vCPU-hours.", "These runs were for 6 cuts of its faces together."]}}